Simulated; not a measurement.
{"formula": "Y5Ni2Al", "space_group": "I4/mcm", "property": "magnetic ground state among collinear orders", "method": {"name": "r²SCAN", "program": "dft", "known_error": "On metals with no moment on V to Ni or in an f shell in our tests, it told rightly whether a magnet has a net moment or is an antiferromagnet in 4 of 7, gave moments to 7 of 18 that have no magnetic order, and made weak magnets' moments several times too large. Its competing phases and elements may have used any of our builds. Put on one zero, their energies agreed within 0.13 meV per atom in nine of ten, but about one magnetic run in fifty ended in another state."}, "notes": ["The moments are spins alone, and a site's is that within a sphere whose radius is about 0.4 of its atom's shortest bond.", "The polarisation is averaged over about 0.1 eV."], "caution": "Some of these results are doubtful; see the notes after them.", "values": {"magnetic_order": "ferromagnetic", "kind_of_order_is_decided_in_this_method": true, "net_moment_μB_per_formula_unit": 0.41, "magnetisation_T": 0.025, "site_moments_μB": {"Al": 0.04}, "spin_polarisation_at_fermi_level_percent": 10, "list_of_orders": [{"order": "parallel spins", "energy_meV_per_magnetic_atom": 0}, {"order": "no moments", "energy_meV_per_magnetic_atom": 4.6}]}, "structure": {"cell": {"a": 7.652, "c": 13.205}, "sites": [["Y", "4c", 0, 0, 0], ["Y", "16l", 0.1612, 0.6612, 0.138], ["Ni", "8h", 0.3757, 0.8757, 0], ["Al", "4a", 0, 0, 0.25]], "relaxed_in": "r²SCAN", "starting_structure": "a calculated one from the Alexandria database"}, "ground_state": {"method": "r²SCAN", "program": "dft", "energy_above_hull_meV_per_atom": 33}, "notes_on_the_results": {"notes": ["By their coarse meshes of k-points, the list's energies can be several meV off.", "DFT often gives a metal weak moments that the real one lacks, so this one's may not be real.", "This is the lowest state found from eight collinear starts. The list's distances and energies, per magnetic atom, are from rougher runs with fewer k-points, on the structure relaxed from parallel spins. With the full k-points, and relaxed only where that promised a gain, the best other state lies 4.3 meV per magnetic atom higher. The atoms that count as magnetic here are 4/5 of the Y and all of the Ni."]}}